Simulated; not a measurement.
{"material": "amorphous SiO₂/largely crystalline HfO₂ with an oxide layer of 50% Be and 50% Ga", "family": "dipole layers between amorphous silica and largely crystalline hafnia", "design": {"dopant": "Be", "codopant": "Ga", "share": 50}, "added_cations_1e14_per_cm2": {"Be": 3.63, "Ga": 3.63}, "method": "Learned potentials made this structure. NEP89 quenched the two films, and PET-MAD relaxed them, and then, with every mass set to 25 u, melted the middle of the stack at 5000 K, held it at 3200 K for 4.5 ps, cooled it to 1400 K in 9 ps and then to 100 K, and relaxed it. r²SCAN at 500 eV (PAW, Γ point, dipole correction) then relaxed it for up to 12 steps, towards 0.12 eV/Å. Atoms tagged 0 stayed where the potentials put them, and those tagged 2 moved as one body. The undoped stacks' and crystalline oxides' values were calculated beforehand in the DFT code, with the same PAW files. A threshold shift is the vacuum step of a blank, which is the same stack with a layer of HfO₂, less this stack's.", "check_against_measurements": "This method missed its check: for six elements, differences between mean shifts were 0.32 V off, where 0.25 was allowed and predicting no change gives 0.44. That supports a large change's direction, and not its size. The other quantities are unchecked. No measured shift was compared for Be. No measured shift was compared for Ga.", "limits": "There is no silicon channel, gate metal or fixed charge, and the layer was put at the interface by hand. The potentials have no explicit long-range electrostatics. PET-MAD's energies favour large dipoles more than r²SCAN's do, so it probably exaggerates differences between layers. The slab's free faces can set its gap. The melt's height is fixed by an assumed volume for each oxide, which the added thickness mostly repeats.", "note": "This is one small glass. Its step scatters from glass to glass by 0.6 to 1.2 V, depending on the layer, so only the mean of many is a prediction. A state's shares are as the DFT code divides it among the atoms, and another division would give other shares.", "zero_of_the_shifts": "The blank only adds HfO₂ to HfO₂, which should shift nothing, yet its vacuum step lies 0.26 ± 0.05 V from that of the stack with no layer, for an unknown cause. So the zero of these shifts is unsure by about that much, and those from the blank were mostly more negative than the measured ones.", "threshold_shift_of_all_cells_V": {"mean": 0.03, "standard_error": 0.076, "cells": 126, "mean_from_the_stack_with_no_layer": 0.293}, "r2SCAN": {"vacuum_step_hafnia_less_silica_eV": -1.129, "slab_gap_eV": 4.502, "highest_filled_state_shares": {"O": 0.94, "Si": 0.0, "Hf": 0.04, "Be": 0.01, "Ga": 0.0}, "lowest_empty_state_shares": {"O": 0.4, "Si": 0.0, "Hf": 0.6, "Be": 0.0, "Ga": 0.0}, "threshold_shift_V": 0.395, "largest_force_left_eV_per_angstrom": 0.093, "dopants": {"Be": {"effective_coordination_number": 3.32, "oxygen_bond_angstrom": 1.602, "share_of_its_oxygens_on_Si": 0.25, "share_of_its_oxygens_on_Hf": 0.58}, "Ga": {"effective_coordination_number": 4.13, "oxygen_bond_angstrom": 1.89, "share_of_its_oxygens_on_Si": 0.57, "share_of_its_oxygens_on_Hf": 0.36}}, "Si_O_Si_bridges": 43, "oxygens_on_one_Si": 10, "O_O_bonds": 0}, "structure_from_the_learned_potentials": {"cell_angstrom": [10.5, 10.5, 28.0], "elements": "O O Si O O O O O O O Si O O O Si Si O O Si Si O O Si Si O O Si O Si Si O Si Si Si Si Si O Si Si O Si O Si O O O O O Si O O O O O O Si O O O O O O O Si O O Si O O O O O O Hf Hf Hf O O O Hf O O O O O Hf O O O Hf Hf Hf O O O Hf O O O O O Hf O O O O O O O Hf O O O O Hf O Hf O O Hf Hf O O O Hf O O O O O Hf O Hf Hf Hf Hf O Hf O O O Hf O Hf Be Ga O O Ga O O Be O O Be O O O Ga Be O Ga", "tags": "101000101101001011110110100000111000111111111010111100001000001000010111221122212111221111121222212112122121221211111212211122222221111211122221111111111111111111", "positions_angstrom": [[8.478, 8.635, 10.072], [10.096, 2.97, 6.092], [1.159, 10.018, 11.494], [10.276, 7.886, 8.215], [8.275, 9.634, 7.571], [0.673, 5.413, 7.333], [8.14, 4.786, 10.443], [6.567, 9.819, 5.426], [1.146, 6.33, 9.768], [0.656, 0.998, 12.06], [7.968, 6.648, 6.44], [9.662, 9.393, 17.181], [10.433, 0.871, 7.636], [6.603, 4.826, 8.433], [6.378, 4.813, 15.266], [10.237, 1.318, 6.081], [0.538, 3.228, 13.518], [10.341, 9.092, 11.885], [7.666, 1.504, 11.696], [2.236, 5.491, 10.609], [8.426, 7.992, 5.585], [3.715, 2.139, 11.048], [4.965, 2.906, 11.764], [3.906, 7.888, 7.991], [3.507, 6.35, 11.041], [9.047, 0.356, 5.457], [1.273, 0.52, 8.467], [5.052, 3.951, 6.611], [8.095, 9.594, 5.959], [8.754, 8.41, 8.523], [5.636, 4.005, 10.787], [4.703, 7.41, 10.835], [3.106, 2.683, 9.647], [2.573, 0.771, 5.927], [4.541, 2.48, 7.062], [5.128, 10.182, 6.092], [2.468, 9.432, 12.182], [10.364, 2.354, 12.348], [8.749, 9.046, 11.599], [8.261, 7.98, 12.745], [6.582, 5.092, 10.045], [4.961, 8.168, 12.251], [0.837, 4.839, 13.367], [2.717, 4.24, 9.717], [1.53, 5.014, 11.944], [2.347, 10.496, 7.363], [6.166, 1.849, 12.154], [4.578, 6.407, 7.842], [9.015, 3.494, 9.987], [10.254, 3.243, 11.0], [6.078, 6.569, 10.478], [8.072, 2.156, 10.262], [7.896, 7.128, 8.01], [5.435, 1.147, 6.774], [3.135, 2.264, 6.266], [9.962, 4.317, 7.054], [7.934, 10.43, 11.783], [4.354, 2.448, 8.668], [2.32, 7.533, 7.752], [6.473, 6.124, 6.083], [8.878, 5.3, 6.33], [1.109, 0.936, 5.246], [4.268, 8.326, 9.532], [0.96, 6.769, 8.227], [9.624, 3.639, 8.501], [4.681, 8.892, 6.977], [5.628, 5.337, 7.234], [1.811, 1.916, 9.102], [3.78, 10.468, 5.168], [0.792, 7.845, 14.782], [10.011, 5.684, 13.549], [1.126, 10.092, 9.817], [5.792, 5.787, 20.822], [7.047, 2.285, 22.403], [8.434, 4.014, 17.512], [5.943, 2.14, 18.768], [8.515, 5.789, 21.008], [5.793, 2.286, 20.821], [5.755, 0.536, 22.778], [3.252, 7.604, 17.446], [5.753, 7.542, 22.777], [1.85, 0.917, 18.098], [2.68, 2.625, 15.797], [9.881, 7.618, 19.03], [0.5, 4.038, 22.77], [9.631, 7.537, 21.296], [4.329, 3.581, 13.04], [7.054, 9.357, 16.862], [6.893, 5.392, 16.764], [3.137, 0.622, 16.592], [8.436, 0.662, 17.084], [7.049, 9.284, 22.403], [7.206, 0.455, 18.833], [3.267, 2.288, 21.017], [5.795, 9.282, 20.82], [9.629, 4.037, 21.295], [0.501, 0.537, 22.77], [9.996, 0.543, 19.181], [8.517, 9.286, 21.009], [4.623, 3.923, 19.125], [8.246, 1.022, 15.197], [4.379, 7.54, 21.308], [4.296, 5.819, 17.461], [8.196, 7.536, 22.826], [2.941, 4.037, 22.83], [7.098, 7.464, 18.612], [5.753, 4.04, 22.778], [1.818, 3.985, 18.37], [8.194, 4.037, 22.822], [1.792, 9.286, 22.403], [9.86, 4.098, 19.133], [0.499, 7.537, 22.77], [4.566, 9.468, 17.025], [9.535, 5.828, 17.219], [5.907, 5.791, 18.701], [4.501, 2.026, 17.328], [0.556, 2.328, 18.71], [0.543, 5.781, 20.814], [7.553, 3.709, 14.965], [1.793, 5.785, 22.402], [7.048, 5.787, 22.403], [1.876, 7.595, 18.934], [4.696, 0.46, 19.268], [7.23, 2.372, 17.254], [9.63, 0.538, 21.297], [3.265, 9.29, 21.017], [2.94, 0.538, 22.832], [3.265, 5.789, 21.016], [0.54, 2.285, 20.815], [8.196, 0.536, 22.825], [4.381, 0.538, 21.309], [9.757, 2.364, 17.192], [8.544, 7.685, 17.233], [0.632, 9.33, 18.611], [5.908, 9.379, 18.722], [4.381, 4.04, 21.306], [4.616, 7.664, 19.127], [3.571, 3.879, 17.357], [4.862, 4.19, 15.588], [0.542, 9.283, 20.815], [8.513, 2.286, 21.009], [1.794, 2.287, 22.402], [2.939, 7.538, 22.831], [0.648, 5.877, 18.528], [5.772, 9.309, 15.99], [6.752, 7.673, 13.921], [2.87, 10.171, 14.802], [8.259, 7.568, 15.221], [3.373, 3.754, 14.497], [5.593, 8.98, 14.53], [1.779, 6.229, 16.832], [1.953, 8.863, 15.323], [1.925, 9.227, 16.94], [7.15, 4.166, 19.023], [8.092, 2.335, 14.493], [2.044, 5.153, 14.448], [8.739, 2.158, 12.832], [3.149, 7.67, 15.188], [3.793, 8.941, 13.57], [1.894, 6.622, 15.248], [6.238, 5.952, 14.145], [9.689, 7.386, 14.065]]}, "structure_after_r2SCAN": {"cell_angstrom": [10.5, 10.5, 28.0], "elements": "O O Si O O O O O O O Si O O O Si Si O O Si Si O O Si Si O O Si O Si Si O Si Si Si Si Si O Si Si O Si O Si O O O O O Si O O O O O O Si O O O O O O O Si O O Si O O O O O O Hf Hf Hf O O O Hf O O O O O Hf O O O Hf Hf Hf O O O Hf O O O O O Hf O O O O O O O Hf O O O O Hf O Hf O O Hf Hf O O O Hf O O O O O Hf O Hf Hf Hf Hf O Hf O O O Hf O Hf Be Ga O O Ga O O Be O O Be O O O Ga Be O Ga", "tags": "101000101101001011110110100000111000111111111010111100001000001000010111221122212111221111121222212112122121221211111212211122222221111211122221111111111111111111", "positions_angstrom": [[8.471, 8.69, 10.048], [10.096, 2.97, 6.092], [1.141, 10.106, 11.494], [10.276, 7.886, 8.215], [8.275, 9.634, 7.571], [0.673, 5.413, 7.333], [8.14, 4.83, 10.442], [6.567, 9.819, 5.426], [1.15, 6.342, 9.766], [0.65, 1.085, 12.081], [7.968, 6.648, 6.44], [9.651, 9.782, 17.014], [10.433, 0.871, 7.636], [6.603, 4.826, 8.433], [6.286, 5.074, 15.097], [10.237, 1.318, 6.081], [0.46, 3.365, 13.517], [10.322, 9.185, 11.878], [7.648, 1.583, 11.656], [2.243, 5.514, 10.61], [8.426, 7.992, 5.585], [3.706, 2.146, 11.041], [4.948, 2.944, 11.735], [3.906, 7.888, 7.991], [3.505, 6.384, 11.056], [9.047, 0.356, 5.457], [1.273, 0.52, 8.467], [5.052, 3.951, 6.611], [8.095, 9.594, 5.959], [8.754, 8.41, 8.523], [5.622, 4.027, 10.748], [4.706, 7.438, 10.831], [3.101, 2.692, 9.641], [2.573, 0.771, 5.927], [4.541, 2.48, 7.062], [5.128, 10.182, 6.092], [2.466, 9.516, 12.139], [10.346, 2.446, 12.342], [8.742, 9.139, 11.553], [8.209, 8.068, 12.645], [6.581, 5.118, 10.039], [4.976, 8.248, 12.214], [0.765, 4.977, 13.341], [2.731, 4.255, 9.732], [1.498, 5.047, 11.927], [2.347, 10.496, 7.363], [6.152, 1.904, 12.142], [4.578, 6.407, 7.842], [9.006, 3.535, 9.977], [10.26, 3.287, 10.966], [6.072, 6.594, 10.464], [8.047, 2.21, 10.213], [7.896, 7.128, 8.01], [5.435, 1.147, 6.774], [3.135, 2.264, 6.266], [9.962, 4.317, 7.054], [7.932, 10.517, 11.735], [4.354, 2.448, 8.668], [2.32, 7.533, 7.752], [6.473, 6.124, 6.083], [8.878, 5.3, 6.33], [1.109, 0.936, 5.246], [4.264, 8.34, 9.523], [0.96, 6.769, 8.227], [9.624, 3.639, 8.501], [4.681, 8.892, 6.977], [5.628, 5.337, 7.234], [1.812, 1.928, 9.082], [3.78, 10.468, 5.168], [0.727, 8.094, 14.666], [9.958, 5.847, 13.515], [1.099, 10.126, 9.822], [5.749, 6.193, 20.646], [7.004, 2.691, 22.228], [8.405, 4.396, 17.382], [5.888, 2.52, 18.595], [8.472, 6.195, 20.833], [5.75, 2.692, 20.646], [5.712, 0.942, 22.602], [3.212, 7.967, 17.298], [5.71, 7.948, 22.602], [1.782, 1.227, 17.968], [2.581, 2.91, 15.679], [9.835, 8.011, 18.864], [0.457, 4.444, 22.594], [9.588, 7.943, 21.121], [4.31, 3.668, 12.978], [7.032, 9.725, 16.723], [6.828, 5.643, 16.582], [3.075, 0.964, 16.428], [8.417, 1.043, 16.992], [7.006, 9.69, 22.228], [7.149, 0.835, 18.686], [3.224, 2.694, 20.842], [5.752, 9.688, 20.644], [9.587, 4.443, 21.12], [0.458, 0.943, 22.595], [9.918, 0.948, 18.998], [8.474, 9.692, 20.834], [4.584, 4.315, 18.946], [8.159, 1.303, 15.106], [4.336, 7.946, 21.132], [4.268, 6.197, 17.293], [8.153, 7.942, 22.651], [2.899, 4.444, 22.654], [7.052, 7.82, 18.433], [5.711, 4.446, 22.603], [1.774, 4.351, 18.227], [8.151, 4.443, 22.646], [1.749, 9.692, 22.227], [9.828, 4.482, 18.974], [0.457, 7.943, 22.595], [4.54, 9.832, 16.844], [9.489, 6.211, 17.066], [5.878, 6.158, 18.526], [4.444, 2.402, 17.172], [0.528, 2.708, 18.535], [0.5, 6.187, 20.638], [7.38, 3.94, 14.706], [1.75, 6.191, 22.226], [7.006, 6.193, 22.227], [1.833, 7.984, 18.778], [4.636, 0.837, 19.088], [7.208, 2.759, 17.122], [9.587, 0.944, 21.122], [3.222, 9.696, 20.842], [2.898, 0.944, 22.657], [3.222, 6.195, 20.84], [0.497, 2.691, 20.64], [8.153, 0.942, 22.649], [4.338, 0.944, 21.133], [9.736, 2.763, 17.017], [8.514, 8.09, 17.086], [0.607, 9.742, 18.439], [5.854, 9.758, 18.553], [4.338, 4.446, 21.13], [4.564, 8.061, 18.955], [3.512, 4.265, 17.205], [4.753, 4.519, 15.444], [0.499, 9.689, 20.64], [8.47, 2.692, 20.833], [1.751, 2.693, 22.226], [2.896, 7.944, 22.655], [0.592, 6.263, 18.376], [5.768, 9.684, 15.833], [6.644, 7.925, 13.74], [2.835, 10.478, 14.658], [8.172, 7.848, 15.109], [3.306, 3.99, 14.366], [5.57, 9.286, 14.396], [1.756, 6.56, 16.701], [1.893, 9.173, 15.165], [1.879, 9.569, 16.763], [7.132, 4.568, 18.896], [7.971, 2.577, 14.362], [1.982, 5.381, 14.379], [8.709, 2.276, 12.762], [3.095, 7.973, 15.024], [3.782, 9.137, 13.513], [1.843, 6.916, 15.113], [6.134, 6.223, 13.998], [9.619, 7.56, 14.001]]}, "run_times": ["melt and quench of 2 cells with the learned potential PET-MAD, 64 runs (162 atoms): 2,162 to 5,181 s each on 4 vCPUs (AMD EPYC, Intel Xeon).", "r²SCAN relaxation, 127 runs (162 atoms): 99 to 544 s each on 16 vCPUs (AMD EPYC, Intel Xeon).", "HSE06 single point, 4 runs (162 atoms): 390 to 727 s each on 16 vCPUs (AMD EPYC, Intel Xeon)."]}